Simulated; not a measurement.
{"formula": "Ca2SnGeN4", "space_group": "Pmn2_1", "property": "piezoelectric response", "method": {"name": "r²SCAN, from the Berry phases and stresses of strained cells, the Born charges and the vibrations at Γ, at 0 K", "program": "dft", "known_error": "In our tests of r²SCAN on three crystals like wurtzite, d₃₃ was 2 to 20% from the measured one, and a soft crystal's coefficients, or those whose electrons' and atoms' parts largely cancel, can be much further off."}, "notes": ["The coefficients are the independent ones of one domain, in Voigt's notation, with x along a and y in the plane of a and b. e is for a held strain, and d for a free crystal. Both change sign in the inverted crystal.", "The values leave out spin–orbit coupling.", "The remaining notes are on the crystal's structure and ground state.", "The gap in r²SCAN is typically 20 to 30% too narrow, by our tests."], "structure": {"cell": {"a": 6.753, "b": 6.608, "c": 5.441}, "sites": [["Ca", "4b", 0.2484, 0.1703, 0], ["Sn", "2a", 0, 0.3564, 0.4799], ["Ge", "2a", 0, 0.6546, 0.9745], ["N", "2a", 0, 0.3951, 0.1025], ["N", "2a", 0, 0.6341, 0.6358], ["N", "4b", 0.234, 0.8088, 0.053]], "relaxed_in": "r²SCAN", "starting_structure": "a calculated one from the Alexandria database"}, "values": {"largest_longitudinal_e_C_per_m2": null, "largest_longitudinal_d_pC_per_N": null, "largest_shear_d_pC_per_N": null, "size_of_hydrostatic_d_pC_per_N": null, "largest_longitudinal_g_mV_m_per_N": null, "largest_thickness_coupling_k2_percent": null, "largest_shear_thickness_coupling_k2_percent": null, "largest_clamped_film_e31f_C_per_m2": null, "largest_harvesting_figure_GPa": null, "e_C_per_m2": null, "d_pC_per_N": null}, "ground_state": {"method": "r²SCAN", "program": "dft", "energy_above_hull_meV_per_atom": 96, "magnetic_order": "none"}, "notes_on_the_results": {"notes": ["No reliable coefficients were found. With the atoms free, the lowest eigenvalue of the elastic constants, which counts a shear's constant twice, is −44.4 GPa, and still −36.9 GPa with the vibrations and strains stiffened by their likely error, so in this method the structure is mechanically unstable. The lowest eigenvalue belongs to the strain ε₆, with x along a and y in the plane of a and b. What the strained cells gave in r²SCAN follows. Those numbers are for a cell that is held in this shape, and don't count as results. Elastic constants, with the atoms free and no field: C₁₁ = 212, C₁₂ = 69.4, C₁₃ = 57.1, C₂₂ = 216, C₂₃ = 109, C₃₃ = 150, C₄₄ = 71.6, C₅₅ = 36.2 and C₆₆ = −22.2 GPa. Piezoelectric stress coefficients, with x along a and y in the plane of a and b: e₁₅ = 0.44, e₂₄ = 0.16, e₃₁ = 0.43, e₃₂ = 0.90 and e₃₃ = −1.63 C/m²."]}, "run_times": {"this_property": ["r²SCAN DFPT Γ-point phonons, permittivity and Born charges with their ground state (16 atoms, 96 k-points, further k-points of its own for the field's response): 2.0 min on 16 vCPUs (Intel Xeon).", "r²SCAN single point with Berry-phase polarisation, 4 runs (16 atoms, 150 k-points): 19 to 25 s each on 4 vCPUs (Intel Xeon), summing to 92 s.", "r²SCAN single point with Berry-phase polarisation, 3 runs (16 atoms, 150 k-points): 13 to 19 s each on 16 vCPUs (Intel Xeon), summing to 45 s.", "Together these used 50 vCPU-minutes."]}}